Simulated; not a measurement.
{"formula": "KInCl2F2", "space_group": "P4/mmm", "property": "relaxed structure and formation energy", "method": {"name": "r²SCAN", "program": "dft", "known_error": "On oxides and halides in our tests, it missed measured formation enthalpies by 0.07 eV per atom and volumes by 1% on average. Its competing phases and elements may have used any of our builds. Put on one zero, their energies agreed within 0.13 meV per atom in nine of ten, but about one magnetic run in fifty ended in another state."}, "notes": ["A learned potential took the relaxation's first steps, and DFT finished it. No distortion of lower symmetry was looked for, except any that an order of spins or orbitals brings, so the crystal may be unstable against one.", "The hull is built from a list of measured and predicted phases of these elements, in the same method. Most of those were relaxed by a learned potential and then loosely by DFT, which in a few left the potential's cell as it was.", "The formation energy is relative to bcc K, tetragonal In, Cl₂ molecules and F₂ molecules.", "Our list of phases has no other structure of this formula, so none was compared.", "The gap of a halide in r²SCAN is typically 25 to 35% too narrow, by our tests."], "values": {"formation_energy_eV_per_atom": -2.327, "energy_above_hull_meV_per_atom": 18, "cohesive_energy_eV_per_atom": 3.59, "band_gap_eV": 3.99, "gap_is_direct": false, "least_direct_gap_eV": 4.2, "density_g_per_cm3": 3.07, "volume_Å3_per_atom": 23.7, "magnetic_order": "none", "dimensions_of_bonding": 3, "is_polar": false, "nearest_neighbours_Å": {"In–F": 2.08, "In–Cl": 2.48, "K–Cl": 3.36}, "neighbours": {"K": "8 Cl at 3.36 Å [distorted KCl₈ cube]", "In": "4 F at 2.08 Å and 2 Cl at 2.48 Å [InF₄Cl₂ octahedron]", "Cl": "1 In at 2.48 Å and 4 K at 3.36 Å", "F": "2 In at 2.08 Å (180° apart)"}, "lowest_mixture_of_other_formulas": [{"formula": "K2InCl4F", "space_group": "P4/mmm", "share_of_atoms": 0.667, "formation_energy_eV_per_atom": -2.114, "structure_is_from": "our own calculations"}, {"formula": "InF3", "space_group": "R-3c", "share_of_atoms": 0.333, "formation_energy_eV_per_atom": -2.804, "structure_is_from": "the Materials Project"}], "energy_above_that_mixture_meV_per_atom": 18}, "structure": {"cell": {"a": 4.166, "c": 8.194}, "sites": [["K", "1a", 0, 0, 0], ["In", "1d", 0.5, 0.5, 0.5], ["Cl", "2h", 0.5, 0.5, 0.1977], ["F", "2e", 0, 0.5, 0.5]], "relaxed_in": "r²SCAN", "before_relaxation": {"source": "a calculated one, made by putting other elements into a structure from the Materials Project or the Crystallography Open Database and relaxing it with the learned potential PET-OMat", "space_group": "P4/mmm", "cell": {"a": 4.248, "c": 8.234}, "sites": [["K", "1a", 0, 0, 0], ["In", "1d", 0.5, 0.5, 0.5], ["Cl", "2h", 0.5, 0.5, 0.1977], ["F", "2e", 0, 0.5, 0.5]]}}, "notes_on_the_results": {"notes": ["Through its 2 Cl and 4 F, In shares corners with 4 In (In–F–In 180°). That count leaves out K.", "No moments survive from a start with parallel spins.", "The band gap is indirect, from A to Γ. The least direct gap lies at Γ."]}, "run_times": {"relaxation_and_ground_state": ["r²SCAN single point, 2 runs (6 atoms): 8 s (64 k-points, spin-polarised) and 8 s (294 k-points) on 4 vCPUs (Intel Xeon).", "r²SCAN relaxation (6 atoms, 64 k-points, 5 steps): 9 s on 4 vCPUs (Intel Xeon).", "r²SCAN single point with band energies, 2 runs (6 atoms, 64 k-points): 6 s (bands at 13 k-points) and 11 s (bands at 63 k-points) on 4 vCPUs (Intel Xeon).", "Together these used 2.8 vCPU-minutes."]}}